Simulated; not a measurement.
{"formula": "Yb2MgSi2", "space_group": "P4/mbm", "property": "surface energy and work function", "of": {"face": "(2 0 1)", "termination": "Si, with Yb at 0.24 Å beneath it as cut"}, "method": {"name": "r²SCAN on a slab", "program": "dft", "known_error": "In our r²SCAN tests on four faces of Fe and Ni, work functions were 0.25 to 1.0 eV too low, and Fe's mean surface energy matched measurement; other magnets' are untested."}, "notes": ["The slab was started in the crystal's magnetic order, and no other was tried at the face.", "Its f electrons can settle in other orbitals than the crystal's, which isn't checked directly. In our tests that moved a metal's surface energy by about 0.1 J/m², and made an oxide's far too high.", "The surface stress is rough: in our test on one face of a metal, it went from 0.8 to 1.9 N/m with the mesh and the thickness.", "The moments are sizes, for each element's outermost atoms, however deep those lie. Each is within a sphere whose radius is about 0.4 of its atom's shortest bond, so a change in that bond at the face changes the value by that alone.", "The cut breaks 15.1 Yb–Si (2.98 to 3.01 Å), 10.1 Yb–Mg (3.39 Å), 5.0 Mg–Si (2.86 Å) and 2.5 Yb–Yb (3.56 Å) bonds per nm², for the two new faces together.", "The slab is bare and stoichiometric. A learned potential (PET-OMat) chose its cut and starting positions, from which r²SCAN relaxed it. A reconstruction may have been missed, and no other thickness was tried.", "The values leave out spin–orbit coupling.", "The remaining notes are on the crystal's structure and ground state.", "r²SCAN binds trivalent Yb too weakly, by about 0.6 eV for each Yb atom beyond its usual error, and divalent YbCl₂ by 0.4, in our tests against measurement. It also puts Yb's filled 4f levels too high, which narrows the gap of a compound of divalent Yb or closes it."], "caution": "The crystal's structure or ground state is in some doubt; see the notes after the results.", "structure": {"cell": {"a": 7.148, "c": 4.251}, "sites": [["Yb", "4g", 0.1761, 0.6761, 0], ["Mg", "2b", 0, 0, 0.5], ["Si", "4h", 0.383, 0.883, 0.5]], "relaxed_in": "r²SCAN", "starting_structure": "a calculated one from the Materials Project", "slab": {"atoms": 40, "thickness_A": 10.9, "surface_cell": {"a": 7.15, "b": 11.11, "gamma": 90.0}}}, "values": {"surface_energy_J_per_m2": 1.1, "work_function_eV": 3.61, "tensile_surface_stress_averaged_over_directions_N_per_m": 0.4, "outer_atoms_move_out_from_slab_middle_A": {"Si": -0.04}, "moment_within_spheres_of_topmost_atoms_μB": {"Yb": 0.12}, "their_moment_within_spheres_in_the_crystal_μB": {"Yb": 0.32}}, "ground_state": {"method": "r²SCAN", "program": "dft", "energy_above_hull_meV_per_atom": 17, "magnetic_order": "antiferromagnetic"}, "notes_on_the_results": {"notes": ["The remaining notes are on the crystal's structure and ground state.", "DFT often gives a metal weak moments that the real one lacks, so this one's may not be real.", "Spin–orbit coupling takes the ground state's density of states at the Fermi level from 1.47 to 2.13 per eV per atom. So large a change may come from a sharp peak, and is then unreliable.", "Spin–orbit coupling takes the ground state's largest spin moment from 0.32 to 0.21 μB."]}, "run_times": {"this_property": ["The learned potential PET-OMat, first guess at the structure, which DFT may not use (10 atoms): 8 s on 4 vCPUs (Intel Xeon).", "The learned potential PET-OMat, screening and relaxations of candidate slabs, 3 runs (at most 96 atoms): from 39 s (1 face) to 1.8 min (12 faces) on 16 vCPUs (AMD EPYC), summing to 3.1 min.", "r²SCAN relaxation in a fixed cell, 5 runs (spin-polarised, cell with vacuum): from 3.7 min (20 atoms, 54 k-points, 5 steps) to 12 min (40 atoms, 27 k-points, 6 steps) on 16 vCPUs (Intel Xeon), summing to 41 min.", "r²SCAN single point, 9 runs (spin-polarised): from 74 s (10 atoms, 1,040 k-points) to 30 min (30 atoms, 78 k-points, cell with vacuum) on 16 vCPUs, summing to 77 min.", "Together these used 32 vCPU-hours.", "These runs were for 5 cuts of its faces together."]}}